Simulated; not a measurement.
{"formula": "Ru2O5", "space_group": "C2/m", "property": "phonon spectrum", "method": {"name": "harmonic phonons by finite displacements in r²SCAN", "program": "The DFT code for the forces and phonopy 4.13 for the interpolation, with our own scripts for the force constants and sums", "known_error": "In our tests of r²SCAN on magnetic insulators, mostly with a U, the highest optical frequency at Γ, without any longitudinal shift, was typically 1% from the measured one and at worst 35% (17 crystals), and the entropy, which lacks the spins' part, up to 22% too low (4)."}, "notes": ["The force constants are from frozen waves at 6 distinct wavevectors, on a superlattice that is at least 7 Å across.", "The LO–TO splitting is from Born charges and ε∞ found by perturbation theory with PBEsol+U, on the crystal as relaxed in PBEsol+U, with a U of 3.5 eV on Ru, so the longitudinal modes and the highest frequency are less sure than the rest.", "The optical frequencies at Γ are without the shift of the longitudinal modes.", "On a superlattice under 10 Å across the displacements may be off by 5% or more, since it has few of the long waves on which they rest.", "The sums over the modes are given whether or not the crystal survives to each temperature, and leave out anharmonicity, thermal expansion and the spins' part.", "An instability between the calculated wavevectors could be missed, as could a weak one to a uniform strain.", "The Debye temperature is that of a Debye spectrum with the same mean frequency, and can lie far from the usual one, which rests on the sound waves.", "The dispersion's lines are in the reciprocal axes of the conventional cell, and run from Γ up to the wave that doubles the primitive cell. A point with * is interpolated, which is least sure for the lowest branches, and can make a real mode imaginary. At ζ = 0 the longitudinal modes have their shift for that direction. On a superlattice under 10 Å across, a low mode with * can be off by half or more, as one was in our test of HfVGe.", "Wavevectors q are in the reciprocal axes of the conventional cell.", "The remaining notes are on the crystal's structure and ground state.", "r²SCAN can choose the wrong magnetic order, or give one to a crystal that really has none."], "caution": "The crystal's structure or ground state is in some doubt; see the notes after the results.", "values": {"has_imaginary_modes": false, "highest_frequency_cm-1": 845, "optical_frequencies_at_gamma_cm-1": [144, 252, 268, 286, 298, 300, 344, 363, 370, 481, 496, 498, 547, 549, 592, 629, 678, 812], "highest_longitudinal_frequency_at_gamma_cm-1": 845, "frequencies_at_zone_boundary_cm-1": {"q = (0, 0, 1/2)": [46, 76, 131, 215, 240, 248, 252, 300, 306, 323, 350, 397, 479, 488, 522, 531, 537, 597, 659, 684, 797], "q = (1, 0, 1/2)": [59, 64, 140, 185, 219, 238, 278, 312, 321, 341, 359, 406, 478, 479, 488, 535, 568, 600, 653, 669, 806], "q = (1/2, 1/2, 1/2)": [78, 132, 187, 214, 253, 256, 286, 286, 325, 356, 395, 411, 452, 456, 517, 524, 621, 631, 670, 674, 807], "q = (1, 0, 0)": [82, 104, 124, 172, 200, 223, 273, 277, 300, 334, 370, 389, 472, 480, 538, 546, 562, 605, 641, 675, 816], "q = (1/2, 1/2, 0)": [99, 123, 162, 194, 220, 241, 298, 309, 315, 368, 378, 381, 455, 471, 529, 532, 627, 637, 674, 682, 818]}, "dispersion_cm-1": {"(ζ, 0, 0)": {"ζ = 0": [0, 0, 0, 144, 252, 268, 286, 298, 300, 348, 363, 370, 496, 498, 500, 547, 574, 592, 644, 678, 821], "ζ = 1/4*": [28, 33, 45, 143, 249, 263, 283, 298, 300, 342, 363, 373, 490, 492, 506, 546, 575, 596, 644, 678, 820], "ζ = 1/2*": [54, 64, 94, 139, 240, 247, 278, 294, 299, 336, 365, 380, 480, 486, 518, 544, 575, 602, 643, 677, 818], "ζ = 3/4*": [74, 90, 131, 142, 222, 229, 274, 283, 299, 334, 368, 386, 474, 482, 534, 540, 570, 605, 642, 675, 817], "ζ = 1": [82, 104, 124, 172, 200, 223, 273, 277, 300, 334, 370, 389, 472, 480, 538, 546, 562, 605, 641, 675, 816]}, "(0, ζ, 0)": {"ζ = 0": [0, 0, 0, 144, 252, 268, 286, 298, 300, 344, 370, 385, 481, 498, 547, 549, 592, 629, 653, 678, 812], "ζ = 1/4*": [58, 65, 152, 215, 225, 232, 269, 298, 345, 351, 365, 390, 466, 478, 536, 541, 622, 630, 670, 676, 814], "ζ = 1/2*": [102, 130, 156, 186, 202, 267, 280, 305, 346, 351, 372, 389, 445, 480, 528, 533, 625, 639, 674, 684, 817], "ζ = 3/4*": [98, 151, 155, 202, 211, 231, 237, 289, 331, 337, 376, 392, 454, 516, 518, 535, 572, 639, 650, 674, 817], "ζ = 1": [82, 104, 124, 172, 200, 223, 273, 277, 300, 334, 370, 389, 472, 480, 538, 546, 562, 605, 641, 675, 816]}, "(0, 0, ζ)": {"ζ = 0": [0, 0, 0, 144, 252, 268, 286, 298, 300, 363, 365, 370, 496, 498, 502, 547, 550, 592, 665, 678, 825], "ζ = 1/8*": [25, 27, 66, 143, 251, 256, 293, 300, 301, 354, 361, 375, 494, 495, 504, 542, 551, 593, 664, 679, 821], "ζ = 1/4*": [44, 48, 128, 139, 242, 250, 292, 303, 306, 335, 356, 385, 489, 491, 508, 538, 548, 595, 662, 681, 811], "ζ = 3/8*": [47, 68, 134, 184, 234, 249, 278, 302, 306, 324, 351, 393, 482, 489, 515, 536, 539, 596, 660, 683, 801], "ζ = 1/2": [46, 76, 131, 215, 240, 248, 252, 300, 306, 323, 350, 397, 479, 488, 522, 531, 537, 597, 659, 684, 797]}}, "density_of_states": {"bin_width_cm-1": 50, "percent_of_modes": [1, 4, 6, 7, 10, 8, 10, 11, 2, 8, 10, 3, 7, 9, 0, 0, 5]}, "mean_frequency_cm-1": 399, "mean_frequency_by_element_cm-1": {"Ru": 256, "O": 456}, "debye_temperature_of_the_mean_frequency_K": 765, "widest_gap_cm-1": 113, "branch_groups": [{"branches": 12, "range_cm-1": [0, 413], "kinetic_energy_percent": {"O": 55, "Ru": 45}}, {"branches": 8, "range_cm-1": [443, 684], "kinetic_energy_percent": {"O": 93}}, {"branches": 1, "range_cm-1": [797, 845], "kinetic_energy_percent": {"O": 96}}], "zero_point_energy_meV_per_atom": 74.2, "vibrational_free_energy_meV_per_atom": {"50 K": 74, "100 K": 73, "200 K": 66, "298 K": 52, "600 K": -24, "1000 K": -180}, "vibrational_entropy_J_per_K_mol_atoms": {"50 K": 0.9, "100 K": 3.4, "200 K": 10.2, "298 K": 16.6, "600 K": 31.1, "1000 K": 43.1}, "isochoric_heat_capacity_J_per_K_mol_atoms": {"50 K": 1.9, "100 K": 6.1, "200 K": 13.7, "298 K": 18.1, "600 K": 22.8, "1000 K": 24.1}, "isochoric_specific_heat_at_298_K_J_per_g_K": 0.449, "mean_on_site_force_constant_N_per_m": {"Ru": 523, "O": 228}, "rms_displacement_along_one_axis_at_298_K_Å": {"Ru": 0.063, "O": 0.084}, "rms_displacement_along_one_axis_at_0_K_Å": {"Ru": 0.031, "O": 0.055}, "rms_displacement_by_axis_at_298_K_Å": {"Ru": {"a": 0.067, "b": 0.059, "c": 0.059}, "O": {"a": 0.085, "b": 0.085, "c": 0.083}}}, "structure": {"cell": {"a": 9.386, "b": 3.858, "c": 6.118, "beta": 128.14}, "sites": [["Ru", "4i", 0.087, 0, 0.8009], ["O", "2a", 0, 0, 0], ["O", "4i", 0.141, 0, 0.5435], ["O", "4i", 0.3558, 0, 0.1358]], "relaxed_in": "r²SCAN", "starting_structure": "a calculated one from the Open Quantum Materials Database"}, "ground_state": {"method": "r²SCAN", "program": "dft", "energy_above_hull_meV_per_atom": 91, "magnetic_order": "antiferromagnetic"}, "notes_on_the_results": {"notes": ["The zone's boundary is listed only where a wave doubles the cell. The softest mode there has 63% of its kinetic energy on Ru and 37% on O, and moves the atoms mostly along a. O moves furthest.", "The forces are those of its calculated antiferromagnetic order at 0 K.", "The remaining notes are on the crystal's structure and ground state.", "The crystal's relaxation began in space group P-1 with 7 atoms in the primitive cell, and ended within 0.03 Å of the higher symmetry of space group C2/m.", "The crystal lies 91 meV per atom above another structure of this formula, one from Alexandria in space group C2/c.", "Without a U, the gap in r²SCAN of a compound with moments on an open d shell can be several times too narrow.", "The ground state leaves out spin–orbit coupling, which is strong on Ru, and can change or remove the moments, and with them the order and any gap."]}, "run_times": {"this_property": ["r²SCAN single point, 65 runs (spin-polarised): from 18 s (7 atoms, 768 k-points) to 50 s (14 atoms, 384 k-points) on 16 vCPUs, summing to 40 min.", "PBEsol+U single point, 3 runs (7 atoms, spin-polarised): from 7 s (96 k-points) to 20 s (480 k-points) on 4 vCPUs (AMD EPYC), summing to 45 s.", "PBEsol+U relaxation (7 atoms, 240 k-points, spin-polarised, 6 steps): 10 s on 16 vCPUs (AMD EPYC).", "PBEsol+U single point with band energies (7 atoms, 400 k-points, bands at 388 k-points, spin-polarised): 18 s on 16 vCPUs (AMD EPYC).", "PBEsol+U single point with band energies, 2 runs (7 atoms, 400 k-points, spin-polarised): 20 s (bands at 30 k-points) and 24 s (bands at 45 k-points) on 4 vCPUs (AMD EPYC).", "PBEsol+U DFPT permittivity and Born charges with their ground state (7 atoms, 240 k-points, further k-points of its own for the field's response, spin-polarised): 47 s on 16 vCPUs (AMD EPYC).", "phonopy, phonon spectrum and thermal properties from given force constants (7 atoms): 3 s on 4 vCPUs (Intel Xeon).", "phonopy, phonon density of states from given force constants (7 atoms): 2 s on 4 vCPUs (Intel Xeon).", "phonopy, phonon dispersion from given force constants (7 atoms): 1 s on 4 vCPUs (Intel Xeon).", "Together these used 11 vCPU-hours."]}}